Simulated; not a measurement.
{"material": "amorphous SiO₂/largely crystalline HfO₂ with an oxide layer of 75% Ho and 25% Ce", "family": "dipole layers between amorphous silica and largely crystalline hafnia", "design": {"dopant": "Ho", "codopant": "Ce", "share": 25}, "added_cations_1e14_per_cm2": {"Ce": 1.81, "Ho": 5.44}, "method": "Learned potentials made this structure. NEP89 quenched the two films, and PET-MAD relaxed them, and then, with every mass set to 25 u, melted the middle of the stack at 5000 K, held it at 3200 K for 4.5 ps, cooled it to 1400 K in 9 ps and then to 100 K, and relaxed it. r²SCAN in our DFT code at 500 eV (PAW, Γ point, dipole correction) then relaxed it for up to 12 steps, towards 0.12 eV/Å. Atoms tagged 0 stayed where the potentials put them, and those tagged 2 moved as one body. The undoped stacks' and crystalline oxides' values were calculated beforehand in our DFT code, with the same PAW files. A threshold shift is the vacuum step of a blank, which is the same stack with a layer of HfO₂, less this stack's. The learned potential is poor for open 4f shells, so it melted Y in place of Ho, and only the DFT relaxation tells the two apart. There Ho is trivalent, with its 4f electrons held in the core, so their levels are left out of the gap.", "check_against_measurements": "This method missed its check: for six elements, differences between mean shifts were 0.32 V off, where 0.25 was allowed and predicting no change gives 0.44. That supports a large change's direction, and not its size. The other quantities are unchecked. No measured shift was compared for Ce. No measured shift was compared for Ho.", "limits": "There is no silicon channel, gate metal or fixed charge, and the layer was put at the interface by hand. The potentials have no explicit long-range electrostatics. PET-MAD's energies favour large dipoles more than r²SCAN's do, so it probably exaggerates differences between layers. The slab's free faces can set its gap. The melt's height is fixed by an assumed volume for each oxide, which the added thickness mostly repeats.", "note": "This is one small glass. Its step scatters from glass to glass by 0.6 to 1.2 V, depending on the layer, so only the mean of many is a prediction. A state's shares are as our DFT code divides it among the atoms, and another division would give other shares.", "caution": "Some of these results are doubtful; see the notes after them.", "zero_of_the_shifts": "The blank only adds HfO₂ to HfO₂, which should shift nothing, yet its vacuum step lies 0.26 ± 0.05 V from that of the stack with no layer, for an unknown cause. So the zero of these shifts is unsure by about that much, and those from the blank were mostly more negative than the measured ones.", "threshold_shift_of_all_cells_V": {"mean": -0.411, "standard_error": 0.067, "cells": 126, "mean_from_the_stack_with_no_layer": -0.133}, "r2SCAN": {"vacuum_step_hafnia_less_silica_eV": -0.751, "slab_gap_eV": 1.144, "highest_filled_state_shares": {"O": 0.95, "Si": 0.0, "Hf": 0.04, "Ho": 0.0, "Ce": 0.0}, "lowest_empty_state_shares": {"O": 0.03, "Si": 0.0, "Hf": 0.0, "Ho": 0.0, "Ce": 0.97}, "threshold_shift_V": -0.199, "largest_force_left_eV_per_angstrom": 0.091, "dopants": {"Ce": {"effective_coordination_number": 4.23, "oxygen_bond_angstrom": 2.225, "share_of_its_oxygens_on_Si": 0.7, "share_of_its_oxygens_on_Hf": 0.2}, "Ho": {"effective_coordination_number": 5.56, "oxygen_bond_angstrom": 2.243, "share_of_its_oxygens_on_Si": 0.31, "share_of_its_oxygens_on_Hf": 0.69}}, "Si_O_Si_bridges": 42, "oxygens_on_one_Si": 12, "O_O_bonds": 0}, "structure_from_the_learned_potentials": {"cell_angstrom": [10.5, 10.5, 29.0], "elements": "O O O O Si O O Si O O O Si O O Si O O Si O O O O O O O O O O Si O Si O Si O O Si O Si O O O O Si O Si O O Si O O Si Si Si O O Si O O O O O Si Si O Si Si O Si Si Si O O O O O O O O O O Hf Hf Hf Hf Hf O Hf O O Hf Hf O O O O O O O O Hf O O O Hf Hf O Hf O O Hf Hf O Hf O O Hf O O O O O O Hf O O Hf Hf Hf O O Hf Hf Hf O Hf O O O O O O O O O O Ho O O O Ce Ce O Ho Ho O O Ho Ho O Ho O O O O O", "tags": "010000101011000010001100101101100111011101101010101010001111111000110110212121212221211122121222221122121221111222212111122112112111222211111221111111111111111111111", "positions_angstrom": [[1.927, 1.31, 7.614], [3.662, 7.854, 14.258], [3.949, 4.829, 5.843], [0.362, 1.265, 5.493], [1.901, 1.433, 5.981], [4.692, 8.739, 5.359], [5.505, 5.777, 14.774], [2.369, 4.428, 5.973], [2.406, 8.177, 10.016], [0.579, 6.617, 7.417], [0.664, 3.834, 12.306], [4.668, 3.253, 11.623], [9.398, 4.539, 7.194], [5.057, 4.369, 8.044], [8.849, 8.543, 6.038], [2.846, 0.21, 5.467], [0.943, 8.368, 17.947], [0.757, 1.27, 8.73], [10.086, 7.746, 5.317], [2.122, 8.178, 5.838], [5.69, 9.498, 13.707], [7.538, 4.093, 13.999], [7.41, 8.107, 5.406], [7.438, 3.297, 8.419], [5.752, 1.828, 9.214], [5.612, 6.641, 6.652], [4.892, 7.802, 9.475], [2.741, 2.729, 15.465], [5.364, 5.053, 6.613], [1.41, 1.354, 12.187], [5.717, 0.778, 10.466], [6.166, 9.104, 7.477], [8.04, 3.655, 6.942], [4.683, 10.293, 9.713], [9.959, 5.768, 9.245], [9.292, 7.33, 9.03], [9.86, 1.13, 7.926], [6.406, 10.059, 15.064], [4.405, 8.695, 11.808], [0.898, 2.504, 9.844], [2.357, 2.89, 5.419], [10.281, 8.292, 9.855], [6.295, 5.078, 13.566], [6.804, 4.389, 6.132], [1.095, 9.04, 10.326], [1.598, 4.3, 7.428], [6.81, 6.258, 12.551], [5.981, 8.136, 6.169], [6.081, 9.03, 16.243], [1.528, 5.65, 5.218], [1.422, 10.447, 12.935], [9.491, 1.085, 6.339], [5.95, 3.414, 9.029], [8.904, 10.156, 5.887], [3.611, 9.394, 7.665], [0.962, 7.053, 5.899], [5.118, 1.678, 11.705], [9.783, 8.856, 15.934], [7.945, 7.349, 9.945], [1.084, 10.466, 9.606], [5.58, 3.999, 10.496], [4.114, 9.087, 13.352], [3.778, 7.643, 10.69], [8.875, 8.168, 7.613], [4.966, 9.235, 8.556], [0.256, 5.11, 7.932], [3.483, 6.326, 11.571], [1.463, 2.785, 11.404], [3.306, 9.262, 6.065], [9.357, 9.53, 14.527], [6.932, 10.332, 10.961], [8.444, 2.309, 6.119], [2.583, 6.591, 23.72], [4.735, 0.551, 18.063], [2.578, 1.342, 23.723], [9.748, 5.336, 16.013], [6.08, 9.031, 23.778], [7.865, 0.28, 18.044], [4.328, 1.382, 21.768], [9.73, 2.628, 15.256], [9.581, 5.22, 22.248], [4.331, 2.635, 23.353], [0.832, 7.884, 23.35], [6.175, 9.485, 18.391], [7.829, 7.884, 23.35], [9.659, 8.07, 19.81], [0.871, 6.984, 19.685], [9.566, 5.569, 20.037], [7.83, 1.384, 21.768], [0.831, 2.634, 23.351], [0.76, 1.718, 19.635], [2.581, 9.032, 23.782], [2.624, 0.283, 19.928], [0.832, 4.105, 21.962], [0.827, 1.383, 21.766], [2.581, 3.783, 23.78], [9.579, 6.588, 23.72], [7.828, 6.634, 21.766], [6.104, 2.784, 19.738], [9.543, 9.447, 18.328], [6.079, 6.591, 23.72], [9.581, 3.78, 23.774], [2.501, 2.838, 19.985], [2.583, 10.47, 22.253], [7.815, 6.83, 19.636], [6.08, 1.342, 23.723], [6.08, 5.22, 22.249], [1.047, 9.247, 11.939], [7.856, 8.276, 18.151], [6.088, 4.196, 18.249], [4.354, 1.677, 19.714], [7.83, 9.357, 21.962], [6.081, 10.471, 22.253], [9.581, 9.028, 23.774], [6.081, 3.782, 23.777], [7.882, 1.643, 19.576], [4.328, 6.632, 21.763], [0.266, 10.448, 14.142], [2.614, 5.509, 20.13], [1.005, 3.037, 17.903], [7.579, 5.556, 18.083], [4.33, 4.105, 21.963], [4.33, 7.882, 23.35], [6.04, 8.036, 19.837], [8.831, 8.66, 13.277], [7.831, 2.635, 23.351], [2.564, 9.628, 18.251], [4.234, 1.873, 16.378], [4.331, 9.355, 21.964], [2.593, 8.057, 19.877], [2.535, 4.298, 18.518], [4.328, 6.937, 19.683], [9.582, 10.47, 22.251], [0.834, 9.356, 21.964], [2.581, 5.22, 22.25], [7.83, 4.107, 21.961], [6.123, 0.237, 20.123], [9.551, 0.214, 20.069], [4.069, 3.011, 18.117], [7.836, 2.946, 17.834], [4.365, 5.618, 18.067], [9.581, 1.338, 23.723], [0.83, 6.631, 21.766], [9.578, 2.766, 19.759], [4.25, 8.396, 18.012], [4.606, 7.051, 16.167], [5.022, 4.104, 12.974], [2.95, 10.232, 13.49], [0.591, 0.423, 18.03], [7.258, 8.238, 11.723], [2.841, 5.632, 13.608], [5.776, 1.028, 15.309], [0.663, 6.872, 16.071], [9.81, 4.442, 14.017], [2.769, 0.239, 16.553], [8.006, 0.012, 14.864], [1.006, 1.595, 16.063], [7.567, 2.434, 15.645], [5.732, 3.388, 16.384], [9.568, 4.393, 18.046], [2.716, 6.0, 15.765], [3.054, 3.29, 11.378], [1.024, 5.718, 18.098], [6.026, 5.496, 20.12], [0.872, 6.158, 13.905]]}, "structure_after_r2SCAN": {"cell_angstrom": [10.5, 10.5, 29.0], "elements": "O O O O Si O O Si O O O Si O O Si O O Si O O O O O O O O O O Si O Si O Si O O Si O Si O O O O Si O Si O O Si O O Si Si Si O O Si O O O O O Si Si O Si Si O Si Si Si O O O O O O O O O O Hf Hf Hf Hf Hf O Hf O O Hf Hf O O O O O O O O Hf O O O Hf Hf O Hf O O Hf Hf O Hf O O Hf O O O O O O Hf O O Hf Hf Hf O O Hf Hf Hf O Hf O O O O O O O O O O Ho O O O Ce Ce O Ho Ho O O Ho Ho O Ho O O O O O", "tags": "010000101011000010001100101101100111011101101010101010001111111000110110212121212221211122121222221122121221111222212111122112112111222211111221111111111111111111111", "positions_angstrom": [[1.927, 1.31, 7.614], [3.373, 8.194, 14.219], [3.949, 4.829, 5.843], [0.362, 1.265, 5.493], [1.901, 1.433, 5.981], [4.692, 8.739, 5.359], [5.291, 6.035, 14.428], [2.369, 4.428, 5.973], [2.268, 8.034, 9.918], [0.579, 6.617, 7.417], [0.828, 4.077, 12.145], [4.706, 3.246, 11.545], [9.398, 4.539, 7.194], [5.057, 4.369, 8.044], [8.849, 8.543, 6.038], [2.846, 0.21, 5.467], [0.995, 8.941, 17.412], [0.757, 1.27, 8.73], [10.086, 7.746, 5.317], [2.122, 8.178, 5.838], [5.532, 9.696, 13.368], [7.516, 4.379, 13.785], [7.41, 8.107, 5.406], [7.438, 3.297, 8.419], [5.65, 1.849, 9.105], [5.612, 6.641, 6.652], [4.83, 7.792, 9.435], [2.774, 3.323, 14.798], [5.364, 5.053, 6.613], [1.202, 1.516, 12.039], [5.765, 0.826, 10.375], [6.166, 9.104, 7.477], [8.04, 3.655, 6.942], [4.73, 10.274, 9.734], [9.98, 5.768, 9.254], [9.266, 7.305, 9.007], [9.86, 1.13, 7.926], [6.312, 10.407, 14.618], [4.133, 8.678, 11.697], [0.884, 2.58, 9.741], [2.357, 2.89, 5.419], [10.156, 8.32, 9.892], [6.206, 5.238, 13.366], [6.804, 4.389, 6.132], [1.041, 9.005, 10.273], [1.598, 4.3, 7.428], [6.695, 6.392, 12.31], [5.981, 8.136, 6.169], [6.044, 9.41, 15.83], [1.528, 5.65, 5.218], [1.33, 10.606, 12.75], [9.491, 1.085, 6.339], [5.952, 3.423, 8.998], [8.904, 10.156, 5.887], [3.611, 9.394, 7.665], [0.962, 7.053, 5.899], [5.218, 1.696, 11.65], [9.609, 9.143, 15.661], [7.871, 7.266, 9.83], [1.081, 10.444, 9.568], [5.664, 4.002, 10.472], [3.922, 9.269, 13.168], [3.669, 7.551, 10.606], [8.875, 8.168, 7.613], [4.966, 9.235, 8.556], [0.256, 5.11, 7.932], [3.504, 6.205, 11.455], [1.482, 2.911, 11.27], [3.306, 9.262, 6.065], [9.236, 9.76, 14.228], [7.046, 10.435, 10.78], [8.444, 2.309, 6.119], [2.566, 7.182, 23.184], [4.685, 1.134, 17.562], [2.562, 1.933, 23.187], [9.739, 5.789, 15.551], [6.064, 9.622, 23.243], [7.83, 0.918, 17.388], [4.311, 1.972, 21.233], [9.699, 2.992, 14.789], [9.564, 5.811, 21.713], [4.314, 3.225, 22.817], [0.815, 8.474, 22.815], [6.123, 10.057, 17.927], [7.813, 8.475, 22.814], [9.672, 8.654, 19.269], [0.874, 7.6, 19.187], [9.506, 6.155, 19.543], [7.813, 1.975, 21.232], [0.814, 3.224, 22.816], [0.78, 2.338, 19.098], [2.564, 9.623, 23.246], [2.589, 0.89, 19.403], [0.815, 4.696, 21.427], [0.81, 1.974, 21.231], [2.564, 4.374, 23.244], [9.562, 7.179, 23.185], [7.811, 7.224, 21.23], [6.052, 3.354, 19.208], [9.534, 9.995, 17.78], [6.062, 7.181, 23.185], [9.564, 4.37, 23.238], [2.484, 3.462, 19.388], [2.566, 11.061, 21.718], [7.781, 7.399, 19.131], [6.064, 1.932, 23.187], [6.064, 5.811, 21.714], [1.045, 9.297, 11.867], [7.804, 8.91, 17.743], [6.108, 4.742, 17.738], [4.262, 2.331, 19.177], [7.813, 9.948, 21.427], [6.064, 11.061, 21.717], [9.564, 9.619, 23.238], [6.064, 4.373, 23.242], [7.879, 2.193, 19.061], [4.312, 7.222, 21.228], [0.152, 10.629, 13.905], [2.61, 6.108, 19.527], [1.0, 3.642, 17.299], [7.559, 6.145, 17.551], [4.314, 4.696, 21.427], [4.313, 8.473, 22.815], [5.988, 8.622, 19.366], [8.759, 8.755, 13.06], [7.814, 3.225, 22.815], [2.555, 10.215, 17.738], [4.242, 2.393, 15.843], [4.314, 9.946, 21.428], [2.58, 8.687, 19.41], [2.525, 5.01, 17.788], [4.3, 7.527, 19.198], [9.565, 11.061, 21.715], [0.818, 9.947, 21.428], [2.564, 5.81, 21.714], [7.813, 4.697, 21.426], [6.167, 0.819, 19.585], [9.489, 0.793, 19.512], [4.002, 3.602, 17.504], [7.862, 3.533, 17.4], [4.472, 6.188, 17.606], [9.564, 1.929, 23.188], [0.813, 7.222, 21.23], [9.595, 3.349, 19.257], [4.203, 8.953, 17.527], [4.605, 7.483, 15.815], [5.019, 4.116, 12.884], [2.887, 10.525, 13.232], [0.566, 1.014, 17.488], [7.198, 8.317, 11.519], [2.83, 5.444, 13.544], [5.736, 1.394, 14.835], [0.707, 7.282, 15.634], [9.73, 4.806, 13.661], [2.752, 0.86, 16.035], [7.919, 0.294, 14.385], [1.016, 2.193, 15.611], [7.62, 2.658, 15.398], [5.814, 3.759, 15.918], [9.535, 4.972, 17.625], [2.677, 6.088, 15.764], [3.114, 3.213, 11.232], [0.874, 6.317, 17.636], [6.049, 6.073, 19.612], [1.007, 6.324, 13.636]]}, "notes_on_the_results": {"known_limit": "Where our DFT code holds a lanthanide's 4f shell in the core, it uses pslibrary's PAW files with an added f projector. That projector was set by agreement with VASP, so a repeat in VASP isn't wholly independent. "}, "run_times": ["melt and quench of 2 cells with the learned potential PET-MAD, 64 runs (165 atoms): 2,097 to 5,542 s each on 4 vCPUs (AMD EPYC, Intel Xeon).", "r²SCAN relaxation in our DFT code, 128 runs (165 atoms): 341 to 6,477 s each on 16 vCPUs (AMD EPYC, Intel Xeon).", "HSE06 single point in our DFT code, 4 runs (165 atoms): 601 to 777 s each on 16 vCPUs (AMD EPYC)."]}